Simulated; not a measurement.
{"material": "amorphous Al₀.₉Zr₀.₁O₁.₃₃N₀.₁₅ on SiGe", "family": "amorphous insulators on silicon, germanium and other cubic channels", "design": {"channel": "SiGe", "host": "Al", "guest": "Zr", "share": 0.1, "nitrogen": 0.1}, "what": "one periodic stack of amorphous Al₀.₉Zr₀.₁O₁.₃₃N₀.₁₅ and SiGe(001), with two interfaces", "formula": "Al52Zr6Ge44N10O91Si44", "method": "A stack is periodic, with two abrupt interfaces on SiGe(001), and has no native oxide, interlayer, hydrogen or fixed charge. The insulator has just enough extra anions to take the electrons of the faces' cut bonds. The channel is an unstrained, ordered cell of eight atoms, and not a random alloy. The insulator was melted and quenched between the faces by the learned potential PET-MAD, with every mass set to 25 u, under restraints that keep the channel whole, its back bonds free of anions, the anions apart and the film unpolarised. Then r²SCAN relaxed it for up to about eight steps at one k-point, with the channel's inner planes held, and lined up the two sides by the potentials at their atoms. The insulator's edges are medians over 6 cells of the glass alone, which PET-MAD quenched and r²SCAN relaxed. They are from PBE0 with 1/ε∞ of exact exchange, in one snapshot of PET-MAD's zero-point and 300 K vibrations. The channel's edges are HSE06's at r²SCAN's lattice, with the valence edge raised as spin–orbit coupling raises r²SCAN's. The code is our DFT code, but for the channel's lattice and spin–orbit shift and the glass's ε∞, which are VASP's.", "check_against_measurements": {"summary": "This method failed its check, against internal photoemission from one group on 12 channels and photoemission from seven groups on silicon. Between channels, a change in the insulator's conduction edge over the channel's valence edge was 0.68 eV off (root mean square), where 0.5 was allowed and predicting no change gives 0.70. A change of insulator was 0.69 eV off for electrons, against 0.64, and 0.87 for holes, against 0.92. Without silica, both were about twice as far off as predicting no change. Against internal photoemission, the conduction edges of insulators other than silica lay 0.5 eV too low on silicon, on average, and 0.5 eV too high on germanium. Barriers for holes were 0.7 eV too high on average, and Al₂O₃'s and HfO₂'s on silicon 0.9 to 2.3 eV too high. Nine of the alloy channels weren't compared, SiGe among them. The channel's gap, which the barrier for electrons subtracts, is unchecked, as are the density, the permittivity and the bonds.", "properties": {}}, "caveats": ["The potential feels no long-range field, and it sets where the ions near the interface end up, and so the interface's dipole. Melting eight pairs again in r²SCAN moved their mean barriers by up to 0.7 eV, and the standard errors leave that out.", "A stack has a gap if r²SCAN gives it over 0.3 eV at its one k-point. The others are averaged in, and the mean is unsound if they are the majority.", "By our own rule, a cell is partly crystallised if its cations' strongest Bragg peak is over half a perfect crystal's. Glassy ones have 0.15 to 0.4 of it, and some lie between.", "The hybrid's gaps of these glasses can miss those of real films by about 2 eV either way. Silica's is 9.9 eV against a measured 8.9 (Afanas'ev and Stesmans, 2000)."], "this_stack": {"electron_barrier_ev": 2.502, "hole_barrier_ev": 3.145, "r2scan_gap_at_one_k_point_ev": 0.324}, "mean_of_all_stacks": {"electron_barrier_ev": 2.178, "hole_barrier_ev": 3.475, "percent_with_a_gap": 100.0}, "partly_crystallised": false, "strongest_bragg_peak_of_the_cations": 0.259, "mean_atom_of_the_channel_faces": {"bonds_to_insulator_anions": 2.0, "bonds_to_insulator_cations": 0.125, "bonds_along_the_face": 0.0, "share_with_under_four_bonds": 0.125}, "largest_force_left_ev_angstrom": 0.392, "quench_ps": 13.8, "structure_from_learned_potential": {"lattice_angstrom": [[11.106, 0.0, 0.0], [0.0, 11.106, 0.0], [0.0, 0.0, 31.893]], "sites_fractional": [["Si", 0.0171, 0.988, 0.4265], ["Ge", 0.2086, 0.2412, 0.432], ["Si", 0.0183, 0.5299, 0.4328], ["Ge", 0.2429, 0.7379, 0.4478], ["Si", 0.5335, 0.0248, 0.4384], ["Ge", 0.7415, 0.2474, 0.4431], ["Si", 0.5269, 0.5202, 0.4321], ["Ge", 0.7338, 0.7391, 0.4332], ["Si", 0.109, 0.3835, 0.3878], ["Ge", 0.3806, 0.1281, 0.3969], ["Si", 0.1374, 0.8569, 0.3892], ["Ge", 0.3758, 0.6294, 0.3944], ["Si", 0.6306, 0.3767, 0.3919], ["Ge", 0.874, 0.1231, 0.3942], ["Si", 0.6175, 0.8807, 0.3913], ["Ge", 0.8818, 0.6338, 0.3892], ["Si", 0.9962, 0.2457, 0.3479], ["Ge", 0.2514, 0.0027, 0.3498], ["Si", 0.005, 0.7526, 0.346], ["Ge", 0.2503, 0.5029, 0.3489], ["Si", 0.5038, 0.2515, 0.3501], ["Ge", 0.7471, 0.0019, 0.3487], ["Si", 0.5, 0.7495, 0.349], ["Ge", 0.7515, 0.5024, 0.3482], ["Si", 0.1223, 0.125, 0.3047], ["Ge", 0.3778, 0.375, 0.3047], ["Si", 0.1223, 0.625, 0.3047], ["Ge", 0.3778, 0.875, 0.3047], ["Si", 0.6223, 0.125, 0.3047], ["Ge", 0.8778, 0.375, 0.3047], ["Si", 0.6223, 0.625, 0.3047], ["Ge", 0.8778, 0.875, 0.3047], ["Si", 0.0027, 0.0, 0.2612], ["Ge", 0.2472, 0.25, 0.2612], ["Si", 0.0027, 0.5, 0.2612], ["Ge", 0.2472, 0.75, 0.2612], ["Si", 0.5027, 0.0, 0.2612], ["Ge", 0.7472, 0.25, 0.2612], ["Si", 0.5027, 0.5, 0.2612], ["Ge", 0.7472, 0.75, 0.2612], ["Si", 0.1223, 0.375, 0.2176], ["Ge", 0.3778, 0.125, 0.2176], ["Si", 0.1223, 0.875, 0.2176], ["Ge", 0.3778, 0.625, 0.2176], ["Si", 0.6223, 0.375, 0.2176], ["Ge", 0.8778, 0.125, 0.2176], ["Si", 0.6223, 0.875, 0.2176], ["Ge", 0.8778, 0.625, 0.2176], ["Si", 0.0027, 0.25, 0.1741], ["Ge", 0.2472, 0.0, 0.1741], ["Si", 0.0027, 0.75, 0.1741], ["Ge", 0.2472, 0.5, 0.1741], ["Si", 0.5027, 0.25, 0.1741], ["Ge", 0.7472, 0.0, 0.1741], ["Si", 0.5027, 0.75, 0.1741], ["Ge", 0.7472, 0.5, 0.1741], ["Si", 0.1223, 0.125, 0.1306], ["Ge", 0.3778, 0.375, 0.1306], ["Si", 0.1223, 0.625, 0.1306], ["Ge", 0.3778, 0.875, 0.1306], ["Si", 0.6223, 0.125, 0.1306], ["Ge", 0.8778, 0.375, 0.1306], ["Si", 0.6223, 0.625, 0.1306], ["Ge", 0.8778, 0.875, 0.1306], ["Si", 0.0065, 0.9988, 0.0876], ["Ge", 0.2528, 0.2483, 0.0867], ["Si", 0.0137, 0.496, 0.0858], ["Ge", 0.2512, 0.7481, 0.0845], ["Si", 0.5085, 0.9986, 0.0861], ["Ge", 0.7511, 0.246, 0.0846], ["Si", 0.5103, 0.497, 0.0868], ["Ge", 0.7575, 0.7406, 0.0886], ["Si", 0.1439, 0.3814, 0.0408], ["Ge", 0.3942, 0.1364, 0.0429], ["Si", 0.1185, 0.8742, 0.0424], ["Ge", 0.3982, 0.6322, 0.0427], ["Si", 0.6142, 0.36, 0.0416], ["Ge", 0.901, 0.1302, 0.0417], ["Si", 0.6424, 0.8725, 0.0465], ["Ge", 0.8936, 0.6234, 0.0432], ["Si", 0.0302, 0.2547, 0.9973], ["Ge", 0.2382, 0.0201, 0.0042], ["Si", 0.9956, 0.7589, 0.9962], ["Ge", 0.304, 0.4858, 0.9967], ["Si", 0.483, 0.2505, 0.9831], ["Ge", 0.7981, 0.9664, 0.0036], ["Si", 0.5485, 0.7367, 0.002], ["Ge", 0.7536, 0.4943, 0.0047], ["Al", 0.2935, 0.5616, 0.7424], ["O", 0.6275, 0.9482, 0.722], ["O", 0.5312, 0.6047, 0.9092], ["O", 0.9501, 0.833, 0.8779], ["Al", 0.0775, 0.912, 0.6154], ["O", 0.1332, 0.2898, 0.5736], ["O", 0.7067, 0.5375, 0.5225], ["O", 0.5247, 0.9603, 0.6093], ["Al", 0.9149, 0.7708, 0.8238], ["Zr", 0.5589, 0.9605, 0.5425], ["O", 0.1694, 0.7147, 0.8767], ["O", 0.086, 0.0298, 0.859], ["O", 0.9349, 0.4815, 0.4693], ["O", 0.6131, 0.3751, 0.7372], ["O", 0.2273, 0.4065, 0.7471], ["Al", 0.6567, 0.6123, 0.6525], ["Al", 0.5244, 0.6482, 0.7966], ["Al", 0.1099, 0.8626, 0.8569], ["Al", 0.1531, 0.4325, 0.6971], ["Al", 0.4917, 0.8605, 0.7267], ["O", 0.497, 0.9678, 0.4825], ["Al", 0.182, 0.8041, 0.7771], ["Al", 0.6912, 0.8783, 0.7701], ["O", 0.8252, 0.371, 0.6768], ["O", 0.9418, 0.3303, 0.9677], ["Zr", 0.8119, 0.5038, 0.8132], ["Al", 0.0743, 0.0945, 0.4971], ["N", 0.4261, 0.3923, 0.9726], ["Al", 0.918, 0.5778, 0.5953], ["O", 0.7479, 0.5459, 0.6147], ["O", 0.1682, 0.2845, 0.8329], ["Al", 0.8373, 0.441, 0.5084], ["O", 0.1612, 0.279, 0.4838], ["O", 0.0495, 0.8301, 0.8054], ["O", 0.4524, 0.571, 0.7529], ["Al", 0.252, 0.1755, 0.9334], ["Al", 0.0348, 0.1612, 0.5874], ["O", 0.4158, 0.708, 0.6094], ["Al", 0.5358, 0.772, 0.9053], ["Al", 0.6945, 0.455, 0.5733], ["O", 0.3126, 0.4636, 0.6099], ["O", 0.4055, 0.1627, 0.9503], ["O", 0.58, 0.8248, 0.8533], ["Al", 0.7685, 0.3362, 0.727], ["O", 0.1074, 0.1055, 0.4404], ["Al", 0.6782, 0.6042, 0.9318], ["O", 0.2605, 0.494, 0.8635], ["O", 0.1659, 0.3154, 0.6585], ["O", 0.2708, 0.1391, 0.7887], ["N", 0.1571, 0.0585, 0.6072], ["N", 0.514, 0.5479, 0.6656], ["O", 0.7848, 0.4918, 0.9464], ["Zr", 0.4026, 0.4484, 0.9087], ["O", 0.6893, 0.0126, 0.8004], ["O", 0.1596, 0.8157, 0.6482], ["Al", 0.6672, 0.1146, 0.9303], ["Al", 0.6205, 0.9792, 0.8511], ["Al", 0.511, 0.8201, 0.6335], ["N", 0.6507, 0.1608, 0.6585], ["O", 0.8549, 0.4068, 0.7641], ["O", 0.3574, 0.3419, 0.5382], ["Al", 0.8225, 0.8679, 0.9126], ["O", 0.9984, 0.2733, 0.8902], ["Al", 0.2058, 0.1248, 0.8402], ["O", 0.377, 0.615, 0.5246], ["Al", 0.8755, 0.5388, 0.6857], ["O", 0.2676, 0.9928, 0.9508], ["O", 0.5097, 0.1508, 0.7495], ["O", 0.7145, 0.3066, 0.5905], ["Al", 0.2329, 0.2534, 0.5319], ["O", 0.6458, 0.6255, 0.9878], ["N", 0.9642, 0.1034, 0.5385], ["O", 0.5926, 0.1295, 0.5619], ["O", 0.7226, 0.5759, 0.7038], ["N", 0.7793, 0.2856, 0.4968], ["Al", 0.4002, 0.0135, 0.9151], ["O", 0.2977, 0.1054, 0.8839], ["Zr", 0.9161, 0.8946, 0.5391], ["Al", 0.417, 0.3511, 0.5924], ["O", 0.7778, 0.9821, 0.8741], ["Al", 0.2669, 0.3062, 0.7891], ["O", 0.7193, 0.7472, 0.9145], ["O", 0.2694, 0.5596, 0.9464], ["O", 0.7544, 0.1787, 0.7383], ["O", 0.1003, 0.8771, 0.5586], ["O", 0.7584, 0.9971, 0.9502], ["N", 0.3952, 0.207, 0.6174], ["O", 0.6596, 0.2628, 0.8152], ["Al", 0.2598, 0.6347, 0.8389], ["O", 0.5324, 0.4455, 0.5689], ["O", 0.7568, 0.2048, 0.8973], ["O", 0.3979, 0.8627, 0.8956], ["O", 0.024, 0.5233, 0.7043], ["N", 0.8502, 0.728, 0.5664], ["O", 0.6239, 0.6246, 0.4443], ["O", 0.7496, 0.9789, 0.5387], ["Al", 0.7211, 0.6961, 0.5304], ["Al", 0.3999, 0.0556, 0.7755], ["Al", 0.2603, 0.8925, 0.6906], ["O", 0.2706, 0.0471, 0.6838], ["Al", 0.5678, 0.5161, 0.7171], ["O", 0.8012, 0.4187, 0.8704], ["O", 0.9981, 0.9501, 0.4763], ["O", 0.8951, 0.8499, 0.9738], ["Al", 0.1375, 0.3744, 0.8788], ["O", 0.2546, 0.8732, 0.8234], ["O", 0.5396, 0.3564, 0.8884], ["Al", 0.1608, 0.4085, 0.6106], ["O", 0.6669, 0.7701, 0.6398], ["O", 0.9188, 0.9148, 0.6113], ["Al", 0.0951, 0.6761, 0.675], ["O", 0.3653, 0.8876, 0.5504], ["O", 0.4089, 0.6895, 0.8317], ["O", 0.1638, 0.8032, 0.7233], ["O", 0.0631, 0.691, 0.9597], ["N", 0.9234, 0.6736, 0.6528], ["Al", 0.2324, 0.9731, 0.5598], ["O", 0.4671, 0.9984, 0.8217], ["O", 0.0437, 0.4899, 0.9041], ["O", 0.135, 0.1634, 0.9752], ["O", 0.5184, 0.8088, 0.96], ["O", 0.6185, 0.2063, 0.9711], ["O", 0.6346, 0.1253, 0.4472], ["Al", 0.44, 0.4744, 0.5226], ["O", 0.4793, 0.4431, 0.4709], ["Al", 0.8311, 0.7838, 0.6228], ["O", 0.5804, 0.7695, 0.5453], ["O", 0.5643, 0.777, 0.7662], ["O", 0.4212, 0.8294, 0.6795], ["O", 0.4129, 0.3455, 0.7991], ["O", 0.2239, 0.6457, 0.7842], ["Al", 0.7747, 0.2573, 0.6394], ["O", 0.8969, 0.1619, 0.8148], ["Al", 0.5388, 0.1247, 0.6175], ["O", 0.8838, 0.4543, 0.5599], ["Al", 0.2574, 0.1523, 0.6441], ["Al", 0.3673, 0.5813, 0.6445], ["O", 0.2447, 0.3239, 0.9157], ["O", 0.2216, 0.0909, 0.5221], ["O", 0.3626, 0.9228, 0.7484], ["Al", 0.7581, 0.1512, 0.7922], ["O", 0.7803, 0.7737, 0.4852], ["O", 0.8952, 0.1902, 0.6111], ["Al", 0.6776, 0.3157, 0.8689], ["Al", 0.1358, 0.6141, 0.92], ["Al", 0.9106, 0.3981, 0.9169], ["O", 0.1276, 0.6161, 0.4452], ["O", 0.6462, 0.5608, 0.8086], ["Zr", 0.7832, 0.171, 0.5503], ["Al", 0.6294, 0.1078, 0.7108], ["N", 0.244, 0.5788, 0.686], ["O", 0.0648, 0.5288, 0.6109], ["Zr", 0.9199, 0.1169, 0.8707], ["O", 0.9321, 0.6171, 0.8282], ["Al", 0.5398, 0.291, 0.7773], ["Al", 0.4103, 0.8556, 0.8402], ["O", 0.556, 0.045, 0.8991], ["O", 0.808, 0.7966, 0.7867], ["Al", 0.4183, 0.7339, 0.5544]]}, "structure_after_r2scan": {"lattice_angstrom": [[11.106, 0.0, 0.0], [0.0, 11.106, 0.0], [0.0, 0.0, 31.893]], "sites_fractional": [["Si", 0.0176, 0.9716, 0.4258], ["Ge", 0.1954, 0.2309, 0.4328], ["Si", 0.0114, 0.5129, 0.4367], ["Ge", 0.2352, 0.6935, 0.4713], ["Si", 0.5222, 0.0188, 0.4382], ["Ge", 0.7311, 0.2373, 0.4439], ["Si", 0.5171, 0.5224, 0.4324], ["Ge", 0.7283, 0.7364, 0.4337], ["Si", 0.1047, 0.3771, 0.389], ["Ge", 0.373, 0.1265, 0.3981], ["Si", 0.1462, 0.8462, 0.3879], ["Ge", 0.355, 0.6413, 0.3947], ["Si", 0.6252, 0.3756, 0.3918], ["Ge", 0.871, 0.1145, 0.393], ["Si", 0.6123, 0.8771, 0.3921], ["Ge", 0.8847, 0.6319, 0.3926], ["Si", 0.9932, 0.2429, 0.3479], ["Ge", 0.2493, 0.0003, 0.3496], ["Si", 0.0038, 0.7503, 0.3466], ["Ge", 0.2455, 0.4994, 0.3495], ["Si", 0.4991, 0.249, 0.3505], ["Ge", 0.7417, 0.9959, 0.3483], ["Si", 0.4955, 0.7465, 0.3495], ["Ge", 0.7519, 0.5024, 0.3495], ["Si", 0.1223, 0.125, 0.3047], ["Ge", 0.3778, 0.375, 0.3047], ["Si", 0.1223, 0.625, 0.3047], ["Ge", 0.3778, 0.875, 0.3047], ["Si", 0.6223, 0.125, 0.3047], ["Ge", 0.8778, 0.375, 0.3047], ["Si", 0.6223, 0.625, 0.3047], ["Ge", 0.8778, 0.875, 0.3047], ["Si", 0.0027, 0.0, 0.2612], ["Ge", 0.2472, 0.25, 0.2612], ["Si", 0.0027, 0.5, 0.2612], ["Ge", 0.2472, 0.75, 0.2612], ["Si", 0.5027, 0.0, 0.2612], ["Ge", 0.7472, 0.25, 0.2612], ["Si", 0.5027, 0.5, 0.2612], ["Ge", 0.7472, 0.75, 0.2612], ["Si", 0.1223, 0.375, 0.2176], ["Ge", 0.3778, 0.125, 0.2176], ["Si", 0.1223, 0.875, 0.2176], ["Ge", 0.3778, 0.625, 0.2176], ["Si", 0.6223, 0.375, 0.2176], ["Ge", 0.8778, 0.125, 0.2176], ["Si", 0.6223, 0.875, 0.2176], ["Ge", 0.8778, 0.625, 0.2176], ["Si", 0.0027, 0.25, 0.1741], ["Ge", 0.2472, 0.0, 0.1741], ["Si", 0.0027, 0.75, 0.1741], ["Ge", 0.2472, 0.5, 0.1741], ["Si", 0.5027, 0.25, 0.1741], ["Ge", 0.7472, 0.0, 0.1741], ["Si", 0.5027, 0.75, 0.1741], ["Ge", 0.7472, 0.5, 0.1741], ["Si", 0.1223, 0.125, 0.1306], ["Ge", 0.3778, 0.375, 0.1306], ["Si", 0.1223, 0.625, 0.1306], ["Ge", 0.3778, 0.875, 0.1306], ["Si", 0.6223, 0.125, 0.1306], ["Ge", 0.8778, 0.375, 0.1306], ["Si", 0.6223, 0.625, 0.1306], ["Ge", 0.8778, 0.875, 0.1306], ["Si", 0.0006, 0.0018, 0.088], ["Ge", 0.2473, 0.2514, 0.087], ["Si", 0.0078, 0.4982, 0.0865], ["Ge", 0.2478, 0.7493, 0.0859], ["Si", 0.5032, 0.0023, 0.0865], ["Ge", 0.7458, 0.2498, 0.0851], ["Si", 0.5062, 0.4997, 0.0869], ["Ge", 0.7527, 0.7438, 0.0886], ["Si", 0.1308, 0.38, 0.0411], ["Ge", 0.3831, 0.1353, 0.0429], ["Si", 0.1093, 0.8698, 0.0448], ["Ge", 0.3855, 0.6296, 0.0428], ["Si", 0.6018, 0.3569, 0.0419], ["Ge", 0.8886, 0.1296, 0.0416], ["Si", 0.6309, 0.8729, 0.0466], ["Ge", 0.8821, 0.6196, 0.0433], ["Si", 0.0144, 0.2548, 0.9975], ["Ge", 0.2297, 0.011, 0.0073], ["Si", 0.983, 0.7587, 0.9994], ["Ge", 0.2864, 0.4843, 0.9974], ["Si", 0.4627, 0.2471, 0.9838], ["Ge", 0.7838, 0.9675, 0.0038], ["Si", 0.5332, 0.7369, 0.0029], ["Ge", 0.7349, 0.495, 0.0059], ["Al", 0.2561, 0.562, 0.7414], ["O", 0.5945, 0.945, 0.7211], ["O", 0.5076, 0.6029, 0.9105], ["O", 0.9198, 0.8297, 0.8768], ["Al", 0.0417, 0.896, 0.6142], ["O", 0.0979, 0.279, 0.5736], ["O", 0.6882, 0.5209, 0.5225], ["O", 0.4919, 0.9464, 0.6086], ["Al", 0.8866, 0.7689, 0.8216], ["Zr", 0.5309, 0.9489, 0.5418], ["O", 0.1403, 0.7134, 0.8771], ["O", 0.0539, 0.0285, 0.8596], ["O", 0.9105, 0.4646, 0.4678], ["O", 0.5751, 0.3704, 0.7365], ["O", 0.1952, 0.4016, 0.7483], ["Al", 0.624, 0.5971, 0.6501], ["Al", 0.4916, 0.644, 0.795], ["Al", 0.0796, 0.8609, 0.857], ["Al", 0.126, 0.4158, 0.6975], ["Al", 0.4593, 0.8558, 0.7269], ["O", 0.477, 0.959, 0.4813], ["Al", 0.1592, 0.8103, 0.7777], ["Al", 0.6603, 0.8759, 0.7689], ["O", 0.7845, 0.3608, 0.6746], ["O", 0.9233, 0.3297, 0.9684], ["Zr", 0.7774, 0.4993, 0.8118], ["Al", 0.0454, 0.0755, 0.497], ["N", 0.4034, 0.3888, 0.9726], ["Al", 0.8831, 0.5666, 0.5954], ["O", 0.7081, 0.5336, 0.6097], ["O", 0.1401, 0.2812, 0.8348], ["Al", 0.8235, 0.4276, 0.5106], ["O", 0.1368, 0.2769, 0.4823], ["O", 0.0233, 0.8267, 0.8055], ["O", 0.4167, 0.569, 0.7511], ["Al", 0.23, 0.1829, 0.9347], ["Al", 0.0002, 0.1474, 0.5864], ["O", 0.382, 0.6969, 0.6079], ["Al", 0.5094, 0.7701, 0.9059], ["Al", 0.6473, 0.444, 0.5706], ["O", 0.2782, 0.4529, 0.6074], ["O", 0.3796, 0.1609, 0.9514], ["O", 0.5523, 0.8223, 0.8536], ["Al", 0.7288, 0.3312, 0.7253], ["O", 0.0985, 0.0912, 0.4422], ["Al", 0.6557, 0.603, 0.9321], ["O", 0.2316, 0.4949, 0.8639], ["O", 0.1376, 0.3018, 0.6576], ["O", 0.244, 0.1364, 0.7912], ["N", 0.1208, 0.0442, 0.6069], ["N", 0.4807, 0.5328, 0.6629], ["O", 0.7625, 0.4902, 0.9472], ["Zr", 0.377, 0.449, 0.9088], ["O", 0.6548, 0.0092, 0.7999], ["O", 0.1208, 0.793, 0.646], ["Al", 0.6453, 0.1073, 0.9303], ["Al", 0.5893, 0.9774, 0.8516], ["Al", 0.478, 0.8074, 0.6339], ["N", 0.6134, 0.153, 0.657], ["O", 0.8169, 0.4167, 0.7582], ["O", 0.3216, 0.3343, 0.5356], ["Al", 0.7933, 0.8684, 0.9094], ["O", 0.9686, 0.2756, 0.8903], ["Al", 0.1779, 0.1204, 0.8425], ["O", 0.3293, 0.6134, 0.5194], ["Al", 0.839, 0.5227, 0.6879], ["O", 0.2585, 0.9691, 0.9564], ["O", 0.4794, 0.149, 0.7511], ["O", 0.6811, 0.2991, 0.5869], ["Al", 0.1968, 0.2444, 0.5313], ["O", 0.6278, 0.6242, 0.9886], ["N", 0.9329, 0.0871, 0.5372], ["O", 0.5608, 0.1164, 0.5613], ["O", 0.6854, 0.5662, 0.702], ["N", 0.7593, 0.2756, 0.498], ["Al", 0.3727, 0.0057, 0.9174], ["O", 0.2636, 0.0985, 0.888], ["Zr", 0.8835, 0.8766, 0.5368], ["Al", 0.381, 0.3406, 0.5898], ["O", 0.7471, 0.9842, 0.8728], ["Al", 0.2372, 0.3031, 0.7908], ["O", 0.6946, 0.7469, 0.9152], ["O", 0.2466, 0.5587, 0.9477], ["O", 0.7199, 0.1754, 0.7378], ["O", 0.0687, 0.8629, 0.5576], ["O", 0.7482, 0.9955, 0.9493], ["N", 0.3606, 0.1954, 0.6138], ["O", 0.6303, 0.2628, 0.815], ["Al", 0.2297, 0.6346, 0.8386], ["O", 0.4894, 0.4445, 0.5654], ["O", 0.7278, 0.2034, 0.8972], ["O", 0.3707, 0.8559, 0.8964], ["O", 0.9918, 0.4986, 0.6986], ["N", 0.8191, 0.7161, 0.5664], ["O", 0.6124, 0.6257, 0.446], ["O", 0.7187, 0.9653, 0.5382], ["Al", 0.6938, 0.6811, 0.5297], ["Al", 0.3751, 0.0535, 0.7791], ["Al", 0.2234, 0.8749, 0.6846], ["O", 0.2489, 0.0283, 0.6794], ["Al", 0.5302, 0.5101, 0.7155], ["O", 0.7716, 0.4183, 0.8704], ["O", 0.9809, 0.9332, 0.4745], ["O", 0.8805, 0.8505, 0.9799], ["Al", 0.11, 0.3762, 0.8794], ["O", 0.2255, 0.8754, 0.8258], ["O", 0.5108, 0.3526, 0.8891], ["Al", 0.1274, 0.3973, 0.6105], ["O", 0.6328, 0.7564, 0.6385], ["O", 0.884, 0.9011, 0.6113], ["Al", 0.0556, 0.6318, 0.661], ["O", 0.3328, 0.877, 0.5494], ["O", 0.3792, 0.6886, 0.831], ["O", 0.1442, 0.8154, 0.7253], ["O", 0.0457, 0.6954, 0.961], ["N", 0.8809, 0.6515, 0.6509], ["Al", 0.1993, 0.9621, 0.5598], ["O", 0.4371, 0.0036, 0.827], ["O", 0.0175, 0.4916, 0.9055], ["O", 0.1174, 0.1628, 0.9753], ["O", 0.499, 0.8069, 0.9611], ["O", 0.5959, 0.196, 0.9715], ["O", 0.6257, 0.1154, 0.45], ["Al", 0.3972, 0.4667, 0.5196], ["O", 0.456, 0.4501, 0.4701], ["Al", 0.7961, 0.7707, 0.6224], ["O", 0.5478, 0.7508, 0.5425], ["O", 0.5385, 0.7697, 0.7648], ["O", 0.3884, 0.8173, 0.6799], ["O", 0.3822, 0.3443, 0.8011], ["O", 0.1928, 0.6463, 0.7841], ["Al", 0.7364, 0.2486, 0.637], ["O", 0.863, 0.1642, 0.8141], ["Al", 0.5033, 0.1116, 0.6165], ["O", 0.8827, 0.4459, 0.5597], ["Al", 0.2264, 0.1383, 0.642], ["Al", 0.3341, 0.5676, 0.6432], ["O", 0.218, 0.3274, 0.9162], ["O", 0.1896, 0.0825, 0.523], ["O", 0.3448, 0.9181, 0.755], ["Al", 0.7242, 0.1472, 0.7917], ["O", 0.766, 0.7654, 0.4877], ["O", 0.8586, 0.1798, 0.6089], ["Al", 0.6489, 0.3144, 0.8692], ["Al", 0.1129, 0.6145, 0.9211], ["Al", 0.8849, 0.3989, 0.9176], ["O", 0.1251, 0.5778, 0.4601], ["O", 0.6111, 0.5539, 0.8084], ["Zr", 0.7528, 0.1571, 0.5489], ["Al", 0.5941, 0.1041, 0.7103], ["N", 0.2106, 0.5646, 0.6843], ["O", 0.0448, 0.5316, 0.6133], ["Zr", 0.8905, 0.12, 0.8699], ["O", 0.895, 0.6144, 0.8266], ["Al", 0.5072, 0.2901, 0.7782], ["Al", 0.3819, 0.8541, 0.8409], ["O", 0.5302, 0.0341, 0.9026], ["O", 0.7824, 0.8011, 0.7844], ["Al", 0.3873, 0.7257, 0.5536]]}, "definitions": "The barrier for holes is the channel's valence edge less the insulator's, and that for electrons is the insulator's conduction edge less the channel's. By our own rule, the glass's valence edge passes over one filled level for every 20 anions, which in oxides usually puts it 0.2 to 0.7 eV under the highest, and with nitrogen can put it further. Its conduction edge passes over up to as many empty levels that are spread over fewer than ten atoms.", "run_times": ["r²SCAN and HSE06 on the channel's crystal in our DFT code (8 atoms): 40 s on 16 vCPUs (AMD EPYC).", "melt, quench and vibrations of the glass with PET-MAD, 6 runs (124 atoms): 1,903 to 2,320 s each on 4 vCPUs (AMD EPYC).", "r²SCAN relaxation of the glass in our DFT code, 6 runs (124 atoms): 121 to 415 s each on 16 vCPUs (AMD EPYC, Intel Xeon).", "levels of the glass in our DFT code, once with HSE06 and twice with dielectric-dependent PBE0, 6 runs (124 atoms): 159 to 319 s each on 16 vCPUs (AMD EPYC, Intel Xeon).", "melt and quench of the insulator on the channel with PET-MAD, 10 runs (247 atoms): 675 to 2,429 s each on 16 vCPUs (AMD EPYC, Intel Xeon).", "r²SCAN relaxation of the stack in our DFT code, 10 runs (247 atoms): 156 to 357 s each on 16 vCPUs (AMD EPYC, Intel Xeon)."]}